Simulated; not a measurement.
{"formula": "Ca3In2Si4", "space_group": "C2/m", "property": "optical response and colour of a metal", "method": {"name": "r²SCAN", "program": "dft", "known_error": "In our tests on 21 metals, its reflectance near 633 nm missed the measured one by 4 percentage points in the median, but by 19 to 28 in copper, TiN and AuAl₂, and in an earlier test by 38 in VN."}, "notes": ["The spectrum is that of independent particles, without local fields or spin–orbit coupling. The free electrons' damping isn't calculated, but taken as 0.1 eV. The transitions between bands are smeared by 0.1 eV, and their lifetimes, which would smooth peaks and dips, are left out.", "A reflectance is a flat surface's at normal incidence, and the colour is that of its mirror reflection in daylight. They and ε are means over polarisations. The film is free-standing and has that mean ε, and the sunlight is AM1.5G. The sphere is far smaller than the wavelength, and a value for a range is a mean over photon energy.", "The lowest plasmon is taken as the first energy at which ε₁ rises through zero with an ε₂ under 2, or under 5 if that zero is sharp. The strongest peak of energy loss can lie far higher. Over 8 eV ε₁ often grazes zero, so the plasmon can be many eV wide, and another zero could have counted. Its energy hasn't been tested against measurement."], "values": {"unscreened_plasma_energy_of_free_electrons_eV": 2.12, "least_unscreened_plasma_energy_over_polarisations_eV": 1.19, "polarisation_of_plasmon_and_onset": "in the direction in which the crystal conducts best", "lowest_plasmon_eV": 13.22, "interband_onset_eV": null, "reflectance_percent": {"450 nm": 52, "550 nm": 50, "633 nm": 52, "650 nm": 52}, "permittivity_at_633_nm": {"ε1": 10, "ε2": 25}, "interband_ε2": {"0.5 eV": 16, "0.75 eV": 9.1, "1 eV": 12, "1.25 eV": 16, "1.5 eV": 23, "2 eV": 24, "3 eV": 23, "5 eV": 6.7}, "colour_CIELAB": {"L*": 77, "a*": 3, "b*": -1, "C*": 3}, "sunlight_absorbed_by_an_opaque_piece_percent": 50, "daylight_through_a_10_nm_film_percent": 22, "width_of_hyperbolic_range_eV": 0.0, "absorption_of_a_small_sphere_in_water_um2_per_um3": {"400 to 700 nm": 9.8, "700 to 1350 nm": 3.1}, "mean_interband_ε2_from_800_to_2500_nm": 14}, "structure": {"cell": {"a": 12.339, "b": 4.109, "c": 8.918, "beta": 111.67}, "sites": [["Ca", "2a", 0, 0, 0], ["Ca", "4i", 0.395, 0, 0.3104], ["In", "4i", 0.3021, 0, 0.6652], ["Si", "4i", 0.0875, 0, 0.394], ["Si", "4i", 0.2876, 0, 0.9596]], "relaxed_in": "r²SCAN", "starting_structure": "a guess, made by putting other elements into a structure that a learned potential had relaxed, and scaling its cell"}, "ground_state": {"method": "r²SCAN", "program": "dft", "energy_above_hull_meV_per_atom": 143, "magnetic_order": "none"}, "notes_on_the_results": {"notes": ["The free electrons' plasma energy is 2.12 eV (2.7 at 26° from c, 2.2 along b and 1.2 at 48° from a). The plasmon is given for light polarised in the direction in which the crystal conducts best. That polarisation's ε₁ first rises through zero at 0.62 eV, but with an ε₂ of 17 that is too damped to count as a plasmon. The lowest zero that is sharp, or has little loss, is the plasmon at 13.22 eV.", "Up to 8 eV, the mean ε₂ of the transitions between bands has local peaks of 25 at 2.0 eV and 23 at 2.9 eV. For light polarised in the direction in which the crystal conducts best, the ε₂ of the transitions between bands is already over 1 at 0.3 eV, the lowest energy that is looked at, so no onset is given. A clear window, in which it stays under 1 just above the plasmon, is looked for only where the plasmon lies under 5 eV.", "At 633 nm, by axis, ε is 2.6 + 35i at 23° from c, 14 + 16i along b and 15 + 24i at 45° from a. Depending on the polarisation, the reflectance runs from 45 to 61%, a contrast of 16 points.", "The absorption of a small sphere of it in water has no strong, clear peak between 0.5 and 5 eV, but rises to 72 μm² per μm³ by 5 eV. The sphere's plasmon needs ε₁ near −3.5 and a small ε₂.", "From 2.00 eV to 2.57 eV, ε₁ is negative for one polarisation and positive for another, and that is the widest of several such stretches. But to count as hyperbolic it has to be larger in size than ε₂ in both, and no such range is 0.05 eV wide. Within that stretch it comes nearest at 2.16 eV, where ε is −4.5 + 24i at 12° from c and 14 + 16i along b."]}, "run_times": {"this_property": ["r²SCAN single point with independent-particle optics (9 atoms, 288 k-points, 111 bands, k·p interpolation between the k-points): 73 s on 4 vCPUs (AMD EPYC)."]}}